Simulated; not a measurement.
{"formula": "CuMgPtO4", "space_group": "Imma", "property": "effective masses", "method": {"name": "r²SCAN without spin–orbit coupling or phonons, as the bare bands' conductivity masses, averaged over each edge's carriers at 300 K", "program": "The DFT code and BoltzTraP2 26.3.1"}, "notes": ["A carrier's mass is the harmonic mean over directions.", "The distance to the next band is the least at one k-point, among the states within 0.1 eV of the edge.", "The masses are averaged over magnetic domains.", "Spin–orbit coupling on its heavy atoms can change the masses markedly.", "The moments are held in their order, which a real crystal may have lost at 300 K. Another order, even of nearly the same energy, can halve or double a heavy mass.", "The remaining notes are on the crystal's structure and ground state.", "r²SCAN binds monovalent Cu in oxides too weakly against divalent Cu and the metal, by about 0.1 eV for each Cu atom in our test against measurement. So it makes Cu₂O unstable against CuO and Cu, though the real one is stable.", "r²SCAN can choose the wrong magnetic order, or give one to a crystal that really has none."], "caution": "Some of these results are doubtful; see the notes after them.", "values": {"electron_mass_mₑ": 14, "electron_masses_by_direction_mₑ": {"along a": 8.9, "along c": 17, "along b": 20}, "electron_density_of_states_mass_mₑ": 7.8, "effective_density_of_conduction_states_at_300_K_per_cm3": 5.5e+20, "distance_to_the_next_conduction_band_of_its_spin_eV": 0.05, "hole_mass_mₑ": 4.8, "hole_masses_by_direction_mₑ": {"along c": 3.2, "along a": 4.5, "along b": 11}, "hole_density_of_states_mass_mₑ": 4.5, "effective_density_of_valence_states_at_300_K_per_cm3": 2.4e+20, "distance_to_the_next_valence_band_of_its_spin_eV": 0.07}, "structure": {"cell": {"a": 5.781, "b": 6.088, "c": 8.937}, "sites": [["Cu", "4c", 0.25, 0.25, 0.25], ["Mg", "4e", 0, 0.25, 0.6591], ["Pt", "4a", 0, 0, 0], ["O", "8h", 0, 0.0328, 0.2256], ["O", "8i", 0.2265, 0.25, 0.9744]], "relaxed_in": "r²SCAN", "starting_structure": "a calculated one from the Alexandria database"}, "ground_state": {"method": "r²SCAN", "program": "dft", "energy_above_hull_meV_per_atom": 46, "magnetic_order": "antiferromagnetic"}, "notes_on_the_results": {"notes": ["The gap of these bands, 1.45 eV, is well under HSE06's, 3.16, but HSE06 can overstate the gaps of such compounds, so either may be the nearer.", "The magnetic cell is twice as large as the crystal's primitive cell. That folds the bands, so the next band can be the same one, brought from another wavevector.", "The remaining notes are on the crystal's structure and ground state.", "Without a U, the gap in r²SCAN of a compound with moments on an open d shell can be several times too narrow."], "on_the_method": {"known_error": "We have no test on magnets or on bands as narrow as its electrons' and holes', whose masses depend strongly on the functional, and whose real carriers often hop as small polarons."}}, "run_times": {"this_property": ["r²SCAN single point with band energies, 6 runs (28 atoms, 180 k-points, spin-polarised): from 39 s (bands at 1 k-point) to 3.1 min (bands at 320 k-points) on 16 vCPUs (AMD EPYC), summing to 12 min.", "BoltzTraP2, band interpolation and Boltzmann transport (28 atoms, 18 bands, 361 irreducible k-points): 6 s on 4 vCPUs (AMD EPYC).", "Together these used 3.2 vCPU-hours."]}}